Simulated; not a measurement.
{"subject": "A step of wet etching: the Si–Si bond of SiH(OH)–Si on an edge of a ten-atom cage cut from silicon and capped with H, as on a (100) face, attacked in water by water, with 3 further water molecules", "context": "The cluster is a free molecule that stands for one site of silicon, with no lattice to hold it. The etchant is met in rinses and every aqueous bath. Clusters and etchants are crossed systematically, so this needn't be a workable etch, and one step's rate isn't a film's etch rate.", "cluster_smiles": "O[SiH:1]1[SiH]2[SiH2][SiH]3[SiH2][SiH]([SiH2]2)[SiH2][SiH:2]1[SiH2]3", "etchant_smiles": "[OH2:3]", "numbered_atoms": "1 is the centre, 2 leaves it, and 3 or an atom like it attacks. Protons on N, O, S and halogens are free to move, so the names are of the starting forms.", "total_charge": 0, "method": {"search": "A learned potential (OrbMol-v2), with a correction for the solvent that we fitted to DFT, searched at random for the complexes, intermediates and saddles, with protons passing directly or by way of the other molecules. It kept only paths on which the named etchant breaks the named bond, though a water may bind the centre too, and which leave the cluster's other bonds whole. So an attack by another of the molecules, on another bond or on a capping group may be faster. Most of that search ran on a quicker network that we taught to copy the potential, which then refined the lowest. All structures are closed shells, so no path by way of radicals, or of the solid's own electrons and holes, was searched.", "structures_and_vibrations": "B3LYP-D4 in PySCF, in a C-PCM continuum of water with SMD's radii (but at least 2 Å for metals), then converged the lowest candidates, followed each saddle downhill to both its ends by relaxations in short steps, and gave the vibrations, by differences of its forces. Its basis is def2-SVP on H to F, and def2-TZVP on heavier atoms without the main groups' f functions, with diffuse functions on N, chalcogens and halogens. Every structure, vibration and energy here is from DFT or beyond. ", "energies": "Final energies are single points by PySCF, in the def2-TZVPD basis with density fitting, in SMD's continuum of water at 25 °C, with SMD18's radii for Br and I and at least 2 Å for each metal. Elements past Kr have def2's scalar-relativistic core potentials, and there is no other relativity, no spin–orbit coupling and no counterpoise correction. The second continuum is C-PCM, with 1.2 times the van der Waals radii (1.32 Å for H, and at least 2.4 Å for metals) and no surface tensions. The values in a vacuum are on the same structures. There most ions with two or more negative charges don't bind their last electrons, which only the basis holds in. CCSD(T) is a composite estimate of its basis limit in a vacuum, with ωB97M-V's solvation energy added: Hartree–Fock in quadruple zeta, MP2's correlation extrapolated from triple and quadruple zeta (both by PySCF), and Psi4's DLPNO-CCSD(T) less its local MP2 in triple zeta, with its normal cut-offs, but for a tight one on pairs and looser ones on triples. The bases are jun-cc-pV(n+d)Z for H, B to F and Al to Cl, cc-pwCVnZ for the d block, and aug-cc-pwCVnZ less its highest diffuse shell for the heavier p block, with core potentials from Cu on. The d block's outer cores and the heavier p block's d shells are correlated, and other cores are frozen. On 14 small reactions of ours, the local approximation was 0.014 eV (0.6% of their mean size) from canonical CCSD(T) on average, and at most 0.04 eV (3%), and bound every complex a little too weakly.", "charges_and_bond_orders": "Charges, Wiberg's bond orders (both in intrinsic atomic orbitals) and frontier levels are ωB97M-V's in SMD. Atoms are numbered by their lines in that point's own structure, and angles are in degrees.", "free_energies": "A free energy adds to each method's energy the zero-point and thermal terms of a rigid rotor and harmonic oscillator, with Grimme's free-rotor entropy for soft modes, at 1 mol/L. Each state is the lowest arrangement that was found for it, with no symmetry number or entropy of conformers, so values are for one bond. Changes of conformer and of hydrogen bonds, the moves of protons away from an intermediate's centre or within the reactants' and products' complexes, and a metal's uptake of water are all taken to be fast.", "barriers_and_rates": "The barrier is the largest rise in free energy along the path, from the separate reactants, their complex, or any intermediate that is reached before that rise's top. B3LYP-D4, with estimated thermal terms, judges which minima off the path are so reached. But where such a minimum seemed deep enough to raise the barrier, and its way in lay within about 30 kJ/mol of that top, ωB97M-V at 25 °C settles it for all methods. Every method's barrier is along the path that is lowest by ωB97M-V, which needn't be its own lowest. Rates are Eyring's, with no tunnelling or recrossing. The continuum is that of pure water at 25 °C at every temperature, which is a rough stand-in for a hot or concentrated bath, and its own entropy is counted in the energy. Bringing molecules together costs a gas's entropy here, so a barrier from the separate reactants probably grows too fast with temperature, by roughly 15 kJ/mol in 100 K, and these rates give no reliable activation energy."}, "known_errors": "These calculations missed their check against measurements, in every method. On 31 measured rates of molecules in water, ωB97M-V's barriers are 13 kJ/mol (17%) off on average, which is over a hundredfold in rate. It orders 49 of 53 clearly different pairs of molecules' rates rightly, but its differences are about as far off as the measured ones are large. Against 19 etch rates of Si, Ge and their compounds, each taken as one site's barrier, it's 27 kJ/mol (30%) off, and orders only 16 of 21 clear pairs rightly, so it doesn't predict selectivities. Its 22 activation energies are 30 kJ/mol (51%) too low on average. No molecule tested an oxidation, fluoride's attack on Si, or any bond of Si or Ge but Si–O, and nothing tested HfO₂, ZrO₂, a low-k film or any III–V compound but AlN. For Si–Si and Si–H bonds, ωB97M-V's barriers are 4 kJ/mol (5%) off on average against five etch rates of silicon, in baths with no oxidant. In our own tests, three new searches in place of the one, with an earlier and less thorough way of following them up, moved 102 barriers by 4 kJ/mol (6%) on average, 13 of them by over 10, and by at most 26. Converging and vibrating the structures again in a triple-zeta basis on every atom moved 21 smaller cases' barriers by 1.2 kJ/mol (1.4%) on average, and by at most 4. The forces leave out the grid's response. Adding it, on a finer grid, moved 34 structures' free energies by 0.3 kJ/mol on average (0.4% of a typical barrier), and by at most 3.", "separate_reactants": {"about": "The zero of every level is the cluster alone at 1 mol/L, and the etchant together with its waters at 13.8 mol/L, which is pure water's 55.3 shared among such clusters, each in the continuum.", "cluster": {"centre": "Si2", "centre's_charge": 0.74, "centre's_neighbours": [{"atoms": "Si2–Si10", "group": "SiH(Si)(Si), which leaves", "length_ang": 2.351, "bond_order": 0.94, "charge": -0.02}, {"atoms": "Si2–O1", "group": "OH", "length_ang": 1.675, "bond_order": 0.75, "charge": -0.9, "hydrogen_bonds_accepted": 0, "angle_from_the_leaving_atom": 111}, {"atoms": "Si2–Si3", "group": "SiH(Si)(Si)", "length_ang": 2.344, "bond_order": 0.97, "charge": 0.01, "angle_from_the_leaving_atom": 110}, {"atoms": "Si2–H13", "group": "H", "length_ang": 1.492, "bond_order": 0.9, "charge": -0.15, "angle_from_the_leaving_atom": 109}], "highest_filled_eV": -9.195, "lowest_empty_eV": 0.374}, "etchant_with_its_waters": {"molecules": "4 H₂O", "highest_filled_eV": -11.552}}, "mechanism": "direct: no adduct of the new group was found to lie on the path", "lowest_path_found": [{"point": "the reactants' complex", "molecules": "Si₁₀H₁₆O + 4 H₂O", "free_energy_at_25_C_kJ_per_mol": {"ωB97M-V": 12.3, "PBE0-D3(BJ)": 5.8, "r²SCAN-D4": 7.7, "LC-ωPBE-D3(BJ)": 10.9, "ωB97M-V in C-PCM": 15.9}, "energy_without_thermal_terms_by_ωB97M-V_kJ_per_mol": -37.5, "centre": "Si2", "centre's_charge": 0.73, "centre's_neighbours": [{"atoms": "Si2–Si10", "group": "SiH(Si)(Si), which leaves", "length_ang": 2.353, "bond_order": 0.95, "charge": -0.01}, {"atoms": "Si2–O1", "group": "OH", "length_ang": 1.667, "bond_order": 0.76, "charge": -0.89, "hydrogen_bonds_accepted": 1, "angle_from_the_leaving_atom": 113}, {"atoms": "Si2–Si3", "group": "SiH(Si)(Si)", "length_ang": 2.353, "bond_order": 0.94, "charge": -0.03, "angle_from_the_leaving_atom": 109}, {"atoms": "Si2–H17", "group": "H", "length_ang": 1.488, "bond_order": 0.93, "charge": -0.13, "angle_from_the_leaving_atom": 109}]}, {"point": "saddle 1", "what": "Between the two ends of its descents, Si2–O12 forms, Si2–Si10 breaks, H33 moves from O14 to O15 and H37 moves from O12 to O14.", "unstable_mode_per_cm": "389i", "that_mode_mostly_changes": ["O15–H33", "O14–H33"], "free_energy_at_25_C_kJ_per_mol": {"ωB97M-V": 75.6, "PBE0-D3(BJ)": 74.3, "r²SCAN-D4": 71.0, "LC-ωPBE-D3(BJ)": 91.5, "ωB97M-V in C-PCM": 86.2}, "energy_without_thermal_terms_by_ωB97M-V_kJ_per_mol": 32.2, "centre": "Si2", "centre's_charge": 1.18, "centre's_neighbours": [{"atoms": "Si2–Si10", "group": "SiH(Si)(Si), which leaves", "length_ang": 3.283, "bond_order": 0.19, "charge": -0.39}, {"atoms": "Si2–O1", "group": "OH", "length_ang": 1.681, "bond_order": 0.69, "charge": -0.87, "hydrogen_bonds_accepted": 1, "angle_from_the_leaving_atom": 79}, {"atoms": "Si2–Si3", "group": "SiH(Si)(Si)", "length_ang": 2.338, "bond_order": 0.94, "charge": -0.04, "angle_from_the_leaving_atom": 82}, {"atoms": "Si2–O12", "group": "OH", "length_ang": 1.701, "bond_order": 0.66, "charge": -0.85, "hydrogen_bonds_accepted": 1, "angle_from_the_leaving_atom": 176}, {"atoms": "Si2–H17", "group": "H", "length_ang": 1.479, "bond_order": 0.87, "charge": -0.18, "angle_from_the_leaving_atom": 73}], "other_changing_bonds": [{"atoms": "O14–H33", "length_ang": 1.174, "bond_order": 0.45}, {"atoms": "O15–H33", "length_ang": 1.244, "bond_order": 0.39}]}, {"point": "intermediate 1", "what": "an intermediate with the bond broken and a new group on the centre", "molecules": "Si₁₀H₁₇O₂⁻ + H₃O⁺ + 2 H₂O", "free_energy_at_25_C_kJ_per_mol": {"ωB97M-V": 70.0, "PBE0-D3(BJ)": 68.8, "r²SCAN-D4": 61.8, "LC-ωPBE-D3(BJ)": 90.1, "ωB97M-V in C-PCM": 80.0}, "energy_without_thermal_terms_by_ωB97M-V_kJ_per_mol": 20.5, "centre": "Si2", "centre's_charge": 1.22, "centre's_neighbours": [{"atoms": "Si2–Si10", "group": "SiH(Si)(Si), which leaves", "length_ang": 4.159, "bond_order": 0, "charge": -0.39}, {"atoms": "Si2–O1", "group": "OH", "length_ang": 1.674, "bond_order": 0.73, "charge": -0.87, "hydrogen_bonds_accepted": 1, "angle_from_the_leaving_atom": 100}, {"atoms": "Si2–Si3", "group": "SiH(Si)(Si)", "length_ang": 2.35, "bond_order": 0.93, "charge": -0.05, "angle_from_the_leaving_atom": 77}, {"atoms": "Si2–O14", "group": "OH", "length_ang": 1.662, "bond_order": 0.74, "charge": -0.87, "hydrogen_bonds_accepted": 1, "angle_from_the_leaving_atom": 45}, {"atoms": "Si2–H17", "group": "H", "length_ang": 1.48, "bond_order": 0.9, "charge": -0.17, "angle_from_the_leaving_atom": 147}]}, {"point": "saddle 2", "what": "Between the two ends of its descents, H33 moves from O12 to O14 and H37 moves from O14 to Si10.", "unstable_mode_per_cm": "1080i", "that_mode_mostly_changes": ["O14–H37", "Si10–H37"], "free_energy_at_25_C_kJ_per_mol": {"ωB97M-V": 78.9, "PBE0-D3(BJ)": 71.8, "r²SCAN-D4": 56.8, "LC-ωPBE-D3(BJ)": 92.1, "ωB97M-V in C-PCM": 86.3}, "energy_without_thermal_terms_by_ωB97M-V_kJ_per_mol": 42.5, "centre": "Si2", "centre's_charge": 1.23, "centre's_neighbours": [{"atoms": "Si2–Si10", "group": "SiH(Si)(Si), which leaves", "length_ang": 4.163, "bond_order": 0, "charge": -0.2}, {"atoms": "Si2–O1", "group": "OH", "length_ang": 1.682, "bond_order": 0.71, "charge": -0.88, "hydrogen_bonds_accepted": 1, "angle_from_the_leaving_atom": 106}, {"atoms": "Si2–Si3", "group": "SiH(Si)(Si)", "length_ang": 2.355, "bond_order": 0.92, "charge": -0.06, "angle_from_the_leaving_atom": 79}, {"atoms": "Si2–O14", "group": "OH", "length_ang": 1.634, "bond_order": 0.82, "charge": -0.94, "hydrogen_bonds_accepted": 1, "angle_from_the_leaving_atom": 40}, {"atoms": "Si2–H17", "group": "H", "length_ang": 1.485, "bond_order": 0.88, "charge": -0.18, "angle_from_the_leaving_atom": 144}], "other_changing_bonds": [{"atoms": "Si10–H37", "length_ang": 1.835, "bond_order": 0.55}, {"atoms": "O12–H33", "length_ang": 1.067, "bond_order": 0.58}, {"atoms": "O14–H33", "length_ang": 1.425, "bond_order": 0.25}, {"atoms": "O14–H37", "length_ang": 1.264, "bond_order": 0.37}]}, {"point": "the products' complex", "molecules": "Si₁₀H₁₈O₂ + 3 H₂O", "free_energy_at_25_C_kJ_per_mol": {"ωB97M-V": -66.2, "PBE0-D3(BJ)": -47.5, "r²SCAN-D4": -60.8, "LC-ωPBE-D3(BJ)": -51.5, "ωB97M-V in C-PCM": -59.6}, "energy_without_thermal_terms_by_ωB97M-V_kJ_per_mol": -107.8, "centre": "Si2", "centre's_charge": 1.27, "centre's_neighbours": [{"atoms": "Si2–Si10", "group": "SiH₂(Si)(Si), which leaves", "length_ang": 6.929, "bond_order": 0, "charge": 0.21}, {"atoms": "Si2–O1", "group": "OH", "length_ang": 1.645, "bond_order": 0.79, "charge": -0.93, "hydrogen_bonds_accepted": 0}, {"atoms": "Si2–Si3", "group": "SiH(Si)(Si)", "length_ang": 2.357, "bond_order": 0.88, "charge": -0.08}, {"atoms": "Si2–O14", "group": "OH", "length_ang": 1.651, "bond_order": 0.77, "charge": -0.93, "hydrogen_bonds_accepted": 0}, {"atoms": "Si2–H17", "group": "H", "length_ang": 1.483, "bond_order": 0.89, "charge": -0.18}], "imaginary_modes_counted_as_real_per_cm": ["31i"]}], "barrier": {"at_25_C_kJ_per_mol": {"ωB97M-V": 78.9, "PBE0-D3(BJ)": 74.3, "r²SCAN-D4": 71.0, "LC-ωPBE-D3(BJ)": 92.1, "ωB97M-V in C-PCM": 86.3}, "range_over_the_methods_kJ_per_mol": 21.1, "that_range_as_percent_of_ωB97M-V's_barrier": 27, "by_ωB97M-V_it_runs": "from the separate reactants to saddle 2", "its_parts_by_ωB97M-V_kJ_per_mol": {"energy_in_a_vacuum": 48.4, "the_continuum": -5.8, "zero_point_energy": -10.0, "thermal_enthalpy": -1.8, "minus_T_times_entropy": 48.2}, "the_same_rise_by_the_structures'_B3LYP-D4_kJ_per_mol": 80.1}, "rates": [{"celsius": 25, "barrier_by_ωB97M-V_kJ_per_mol": 78.9, "log10_of_the_rate_per_second_in_pure_water": {"ωB97M-V": -1.0, "PBE0-D3(BJ)": -0.2, "r²SCAN-D4": 0.3, "LC-ωPBE-D3(BJ)": -3.3, "ωB97M-V in C-PCM": -2.3}}, {"celsius": 80, "barrier_by_ωB97M-V_kJ_per_mol": 88.7, "log10_of_the_rate_per_second_in_pure_water": {"ωB97M-V": -0.3, "PBE0-D3(BJ)": 0.4, "r²SCAN-D4": 0.9, "LC-ωPBE-D3(BJ)": -2.2, "ωB97M-V in C-PCM": -1.4}}, {"celsius": 160, "barrier_by_ωB97M-V_kJ_per_mol": 103.2, "log10_of_the_rate_per_second_in_pure_water": {"ωB97M-V": 0.5, "PBE0-D3(BJ)": 1.1, "r²SCAN-D4": 1.4, "LC-ωPBE-D3(BJ)": -1.1, "ωB97M-V in C-PCM": -0.4}}], "net_reaction": {"about": "That bond's reaction with the neutral reagent, between separate molecules in the continuum with no explicit water, each at 1 mol/L but for water, which is pure. Against eight measured equilibria, ωB97M-V's net reactions are 28 kJ/mol (109%) too favourable for the four in which HF replaces a borate's OH, and 6 (47%) off on average for the rest.", "smiles": "O + O[SiH]1[SiH]2[SiH2][SiH]3[SiH2][SiH]([SiH2]2)[SiH2][SiH]1[SiH2]3 >> O[SiH](O)[SiH]1[SiH2][SiH]2[SiH2][SiH2][SiH2][SiH]([SiH2]2)[SiH2]1", "free_energy_at_25_C_kJ_per_mol": {"ωB97M-V": -61.0, "PBE0-D3(BJ)": -39.6, "r²SCAN-D4": -53.5, "LC-ωPBE-D3(BJ)": -46.1, "CCSD(T)": -51.1, "ωB97M-V in C-PCM": -61.1}, "energy_without_thermal_terms_by_ωB97M-V_kJ_per_mol": -86.3}, "other_saddles_or_held_points": {"about": "These are the structures' own B3LYP-D4 energies, with no thermal terms, above the reactants' complex. None is on the paths above.", "list": [{"between": ["intermediate 1", "an adduct"], "is_a_saddle": true, "energy_kJ_per_mol": 84.3, "changing_bonds_ang": ["Si–Si 3.55"]}, {"between": ["the reactants' complex", "an adduct"], "is_a_saddle": true, "energy_kJ_per_mol": 93.9, "changing_bonds_ang": ["O–H 1.18", "O–H 1.05", "O–H 1.24", "O–H 1.47"]}, {"between": ["intermediate 1", "an intermediate with the bond broken and a new group on the centre"], "is_a_saddle": true, "energy_kJ_per_mol": 97.1, "changing_bonds_ang": ["O–H 1.15", "O–H 1.28"]}, {"between": ["intermediate 1", "an adduct"], "is_a_saddle": true, "energy_kJ_per_mol": 99.3, "changing_bonds_ang": ["O–H 1.23", "Si–Si 2.59", "O–H 1.19"]}, {"between": ["an adduct", "a side reaction's product"], "is_a_saddle": true, "energy_kJ_per_mol": 100.2, "changing_bonds_ang": ["O–H 1.55", "O–H 1.26", "O–H 1.16", "O–H 1.03"]}, {"between": ["the reactants' complex", "an intermediate with the bond broken and a new group on the centre"], "is_a_saddle": true, "energy_kJ_per_mol": 107.4, "changing_bonds_ang": ["Si–Si 3.76"]}]}, "starts_in_the_search": 8911, "series": ["A bond on an edge of a ten-atom cage cut from silicon and capped with H, as on a (100) face, in which what changes is the centre's groups", "SiH(OH)–Si on an edge of a ten-atom cage cut from silicon and capped with H, as on a (100) face with each etchant"], "structures_ang": {"the separate cluster": ["O -1.976 -3.058 0.695", "Si -0.884 -2.355 -0.363", "Si 1.015 -1.841 0.912", "Si 2.613 -0.806 -0.463", "Si 1.733 1.164 -1.385", "Si 1.101 2.618 0.346", "Si -0.516 1.591 1.704", "Si 0.389 -0.368 2.629", "Si -2.395 1.059 0.401", "Si -1.772 -0.402 -1.326", "Si -0.151 0.630 -2.676", "H -2.850 -3.300 0.350", "H -0.534 -3.320 -1.445", "H 1.585 -3.091 1.494", "H 3.022 -1.736 -1.552", "H 3.824 -0.490 0.345", "H 2.763 1.818 -2.243", "H 0.550 3.876 -0.231", "H 2.293 2.974 1.164", "H -0.912 2.523 2.800", "H 1.577 -0.027 3.460", "H -0.615 -1.022 3.514", "H -2.979 2.306 -0.166", "H -3.434 0.418 1.254", "H -2.968 -0.747 -2.151", "H -0.719 1.867 -3.280", "H 0.240 -0.282 -3.787"], "the reactants' complex": ["O -2.494 -0.362 0.783", "Si -1.602 0.927 0.216", "Si 0.564 0.970 1.135", "Si 1.631 2.958 0.480", "Si 1.771 3.055 -1.860", "Si 3.015 1.220 -2.631", "Si 1.967 -0.777 -1.982", "Si 1.829 -0.848 0.361", "Si -0.185 -0.845 -2.915", "Si -1.454 0.968 -2.132", "Si -0.389 2.962 -2.774", "O -2.709 -0.429 3.526", "O -1.802 -2.851 0.248", "O -0.374 -1.725 4.123", "O -0.472 -3.834 2.398", "H -2.203 -1.295 0.551", "H -2.342 2.134 0.675", "H 0.479 0.921 2.626", "H 0.870 4.133 0.990", "H 2.999 3.012 1.067", "H 2.435 4.326 -2.273", "H 3.127 1.273 -4.115", "H 4.393 1.274 -2.067", "H 2.761 -1.941 -2.475", "H 1.219 -2.133 0.794", "H 3.203 -0.781 0.935", "H -0.091 -0.792 -4.401", "H -0.851 -2.130 -2.555", "H -2.822 0.921 -2.727", "H -1.186 4.131 -2.309", "H -0.308 3.028 -4.260", "H -2.721 -0.424 2.539", "H -3.492 -0.937 3.787", "H -1.297 -3.232 1.015", "H -1.213 -2.934 -0.517", "H -1.211 -1.231 3.934", "H 0.338 -1.103 3.907", "H -0.411 -3.084 3.046", "H -0.971 -4.526 2.858"], "saddle 1": ["O -2.412 -1.394 -0.544", "Si -2.057 -0.325 0.704", "Si 0.202 -0.025 1.225", "Si 1.678 -0.876 -0.394", "Si 2.415 0.655 -2.014", "Si 3.067 2.649 -0.966", "Si 1.203 3.608 0.088", "Si 0.632 2.196 1.866", "Si -0.646 3.673 -1.353", "Si -1.210 1.460 -1.917", "Si 0.570 1.066 -3.402", "O -2.613 -1.236 2.029", "O -1.255 -3.893 -0.508", "O -1.317 -3.034 3.369", "O 0.071 -4.130 1.720", "H -2.194 -1.014 -1.414", "H -2.935 0.865 0.690", "H 0.458 -0.832 2.464", "H 2.849 -1.436 0.347", "H 1.023 -2.031 -1.072", "H 3.596 0.058 -2.712", "H 3.618 3.587 -1.988", "H 4.156 2.406 0.026", "H 1.581 4.944 0.645", "H 1.737 2.160 2.870", "H -0.571 2.720 2.578", "H -1.735 4.345 -0.573", "H -0.332 4.629 -2.464", "H -2.323 1.763 -2.911", "H 0.368 -0.184 -4.203", "H 0.957 2.107 -4.411", "H -3.566 -1.417 2.078", "H -0.614 -3.553 2.584", "H -0.656 -3.910 -1.271", "H -1.679 -3.001 -0.538", "H -0.766 -2.589 4.035", "H -1.828 -2.307 2.877", "H -0.404 -4.026 0.828", "H 0.927 -3.678 1.635"], "intermediate 1": ["O -0.420 2.941 -1.443", "Si -1.437 2.153 -0.373", "Si -2.273 0.164 -1.305", "Si -3.029 -1.328 0.357", "Si -1.702 -3.224 0.768", "Si -0.948 -4.087 -1.278", "Si 0.500 -2.525 -2.259", "Si -0.799 -0.693 -2.931", "Si 2.143 -1.817 -0.737", "Si 1.141 -0.756 1.106", "Si 0.146 -2.640 2.095", "O 1.104 3.586 1.948", "O 1.390 4.733 -0.316", "O -0.658 1.895 1.073", "O 3.125 2.066 2.438", "H 0.122 2.409 -2.048", "H -2.481 3.157 -0.071", "H -3.487 0.611 -2.055", "H -4.387 -1.780 -0.068", "H -3.217 -0.556 1.620", "H -2.589 -4.231 1.427", "H -0.228 -5.371 -1.041", "H -2.090 -4.386 -2.191", "H 1.098 -3.113 -3.496", "H 0.085 0.430 -3.366", "H -1.623 -1.070 -4.116", "H 3.006 -3.009 -0.454", "H 3.024 -0.882 -1.506", "H 2.385 -0.634 1.985", "H -0.398 -2.334 3.456", "H 0.966 -3.881 2.277", "H 1.290 4.120 1.085", "H 0.362 2.939 1.683", "H 0.732 4.194 -0.816", "H 1.064 5.646 -0.354", "H 1.924 3.007 2.159", "H -0.102 1.031 1.100", "H 2.846 1.142 2.285", "H 3.414 2.092 3.365"], "saddle 2": ["O -0.487 2.987 -1.459", "Si -1.385 2.135 -0.320", "Si -2.286 0.198 -1.310", "Si -3.119 -1.342 0.268", "Si -1.767 -3.205 0.746", "Si -0.890 -4.075 -1.247", "Si 0.503 -2.467 -2.234", "Si -0.868 -0.707 -2.956", "Si 2.125 -1.709 -0.717", "Si 1.144 -0.793 1.218", "Si 0.009 -2.621 2.164", "O 1.148 3.472 1.900", "O 1.350 4.774 -0.332", "O -0.497 1.825 1.017", "O 3.288 2.070 2.407", "H 0.057 2.482 -2.085", "H -2.461 3.097 0.032", "H -3.481 0.704 -2.055", "H -4.421 -1.845 -0.259", "H -3.424 -0.609 1.530", "H -2.651 -4.229 1.383", "H -0.117 -5.315 -0.951", "H -1.984 -4.450 -2.190", "H 1.151 -3.052 -3.447", "H -0.032 0.404 -3.500", "H -1.722 -1.194 -4.077", "H 3.043 -2.858 -0.445", "H 2.952 -0.692 -1.436", "H 2.350 -0.619 2.127", "H -0.573 -2.266 3.494", "H 0.834 -3.848 2.389", "H 1.319 4.060 1.087", "H 0.422 2.766 1.564", "H 0.681 4.241 -0.824", "H 0.998 5.677 -0.313", "H 1.996 2.953 2.107", "H 0.142 0.736 1.058", "H 3.036 1.130 2.351", "H 3.619 2.186 3.313"], "the products' complex": ["O -1.360 -2.090 3.774", "Si 0.156 -1.869 3.173", "Si 0.390 0.191 2.051", "Si -1.386 0.701 0.606", "Si -1.009 2.715 -0.568", "Si 1.016 3.704 0.086", "Si 2.780 2.207 -0.308", "Si 2.415 0.192 0.865", "Si 2.869 1.707 -2.599", "Si 0.846 0.696 -3.227", "Si -0.913 2.206 -2.857", "O 0.010 -2.955 -0.478", "O -2.753 -3.152 -0.263", "O 0.639 -3.090 2.173", "O -3.489 -2.127 2.152", "H -2.146 -2.085 3.160", "H 1.045 -1.946 4.358", "H 0.456 1.295 3.054", "H -2.650 0.818 1.382", "H -1.560 -0.397 -0.381", "H -2.133 3.660 -0.306", "H 1.235 4.962 -0.682", "H 0.964 4.056 1.532", "H 4.067 2.820 0.132", "H 2.399 -0.935 -0.108", "H 3.548 -0.050 1.804", "H 3.065 2.945 -3.404", "H 4.015 0.794 -2.872", "H 0.884 0.251 -4.647", "H -0.673 3.435 -3.663", "H -2.209 1.614 -3.296", "H 0.420 -3.666 -0.996", "H 0.425 -3.041 1.209", "H -1.780 -3.062 -0.385", "H -3.142 -2.626 -0.979", "H 0.316 -2.132 -0.895", "H 0.630 -0.506 -2.376", "H -3.237 -2.502 1.269", "H -4.150 -2.740 2.508"]}, "run_times": ["search by a learned potential (OrbMol-v2) plus a model of solvation (39 atoms): 969 s on 32 vCPUs (AMD EPYC).", "convergence of saddles, with the descents to their ends, by B3LYP-D4 in C-PCM water, in PySCF, 8 runs (39 atoms): 1,402 to 9,115 s each on 16 vCPUs (AMD EPYC, Intel Xeon).", "relaxation of the lowest candidates by B3LYP-D4 in C-PCM water, in PySCF, 5 runs (27 to 39 atoms): 231 to 1,650 s each on 16 vCPUs (AMD EPYC, Intel Xeon).", "vibrations by B3LYP-D4 in C-PCM water, in PySCF, 12 runs (27 to 39 atoms): 805 to 2,024 s each on 32 vCPUs (AMD EPYC, Intel Xeon).", "def2-TZVPD single points in PySCF, in four functionals in SMD water, and in ωB97M-V also in C-PCM and a vacuum, 11 runs (39 atoms): 780 to 1,295 s each on 16 vCPUs (AMD EPYC, Intel Xeon).", "search by a learned potential (OrbMol-v2) plus a model of solvation, 3 runs (12 to 30 atoms): 56 to 339 s each on 16 vCPUs (AMD EPYC, Intel Xeon).", "relaxation of the lowest candidates by B3LYP-D4 in C-PCM water, in PySCF, 2 runs (3 to 12 atoms): 17 to 133 s each on 4 vCPUs (AMD EPYC).", "vibrations by B3LYP-D4 in C-PCM water, in PySCF, 2 runs (3 to 12 atoms): 7 to 235 s each on 4 vCPUs (AMD EPYC, Intel Xeon).", "search by a learned potential (OrbMol-v2) plus a model of solvation (3 atoms): 10 s on 4 vCPUs (AMD EPYC).", "def2-TZVPD single points in PySCF, in four functionals in SMD water, and in ωB97M-V also in C-PCM and a vacuum, 2 runs (27 to 30 atoms): 688 to 955 s each on 8 vCPUs (AMD EPYC, Intel Xeon).", "def2-TZVPD single points in PySCF, in four functionals in SMD water, and in ωB97M-V also in C-PCM and a vacuum, 2 runs (3 to 12 atoms): 18 to 81 s each on 4 vCPUs (AMD EPYC)."]}